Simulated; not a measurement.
{"formula": "AgMgSn2Te4", "space_group": "P2/m", "property": "Mössbauer parameters", "of": {"nucleus": "119Sn"}, "method": {"name": "r²SCAN+rVV10", "program": "dft", "known_error": "In our tests its isomer shifts missed 27 measured ones by 0.12 mm/s on average, and its splittings were typically a quarter off, and too large for tin(II)."}, "notes": ["The parameters are for atoms at rest. Velocities are for the γ ray of 23.87 keV. The splitting has the sign of eQVzz, for the excited level's tabulated quadrupole moment Q of −132 mb (Stone, IAEA, INDC(NDS)-0833, 2021). A site's number counts its element's sites in the structure's order.", "The isomer shift is against CaSnO₃ or SnO₂, from the density at the nucleus by a straight line that is fitted to the measured shifts of 27 sites. How well it ranks similar crystals hasn't been tested.", "Spin–orbit coupling is left out, which can move the gradients at and beside Sn and Te. In our tests it moved some heavy elements' by next to nothing, and Bi's in Bi₂Se₃ by over half."], "values": {"sites": {"Sn1": {"isomer_shift_mm_per_s": 3.51, "quadrupole_splitting_mm_per_s": -0.07, "Vzz_1e21_V_per_m2": 0.83, "asymmetry": 0.18, "Vzz_axis": "at 46° to its shortest bond (to Te)"}, "Sn2": {"isomer_shift_mm_per_s": 2.96, "quadrupole_splitting_mm_per_s": -0.06, "Vzz_1e21_V_per_m2": 0.76, "asymmetry": 0.06, "Vzz_axis": "at 29° to its shortest bond (to Te)"}}, "mean_isomer_shift_mm_per_s": 3.23}, "structure": {"cell": {"a": 7.442, "b": 4.284, "c": 7.481, "beta": 109.55}, "sites": [["Ag", "1a", 0, 0, 0], ["Mg", "1f", 0, 0.5, 0.5], ["Sn", "1e", 0.5, 0.5, 0], ["Sn", "1g", 0.5, 0, 0.5], ["Te", "2m", 0.2342, 0, 0.7405], ["Te", "2n", 0.2345, 0.5, 0.2479]], "relaxed_in": "r²SCAN+rVV10", "starting_structure": "a calculated one from the Alexandria database"}, "ground_state": {"method": "r²SCAN+rVV10", "program": "dft", "energy_above_hull_meV_per_atom": 31, "magnetic_order": "none"}, "notes_on_the_results": {"notes": ["At Sn2, a coarser mesh of k-points changes the quadrupole splitting by 0.01 mm/s.", "By Löwdin's projections, Sn1's valence shell holds 1.87 s and 1.88 p electrons, of which the p orbital along the axis of Vzz holds 0.63 electrons, and the two across it 0.63 each on average; Sn2's valence shell holds 1.75 s and 2.08 p electrons, of which the p orbital along the axis of Vzz holds 0.70 electrons, and the two across it 0.69 each on average. These counts move charge from anions to cations, so they compare only between sites with like neighbours, and to about 0.03 electron. In our tests an imbalance of under 0.2 electron followed the gradient poorly. In a few test crystals an s electron was worth about +3.6 mm/s of shift, and a p electron −0.4."]}, "run_times": {"this_property": ["r²SCAN+rVV10 single point with electric field gradients, 2 runs (8 atoms): 23 s (864 k-points) and 38 s (1,760 k-points) on 16 vCPUs (AMD EPYC).", "r²SCAN+rVV10 single point (8 atoms, 384 k-points): 12 s on 16 vCPUs (AMD EPYC).", "Together these used 19 vCPU-minutes."]}}